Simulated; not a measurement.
{"material": "amorphous Si₅₅P₃₀K₁₅ oxide", "nominal_atomic_percent": {"K": 5.13, "O": 65.81, "P": 10.26, "Si": 18.8}, "how_its_cells_were_made": "The learned potential PET-MAD-S 1.6 cooled 6 melts of about 102 atoms (starting temperature 3800 to 4400 K) at 84 to 98 K/ps, with its pressure corrected to DFT's, to 45% of their starting temperature, and then to 300 K in a few ps. VASP, in r²SCAN+rVV10 without spin, then relaxed each glass's atoms and volume at 0 K. Springs kept the hot anions from pairing. So fast a quench leaves more disorder than a real glass has, and the composition may really crystallise or unmix.", "cell": "Number 5 of 6. One cell's values scatter about the glass's.", "atoms_in_the_cell": {"K": 5, "O": 68, "P": 11, "Si": 19}, "structure": {"method": "A learned potential's quench, last relaxed in r²SCAN+rVV10 by our DFT code.", "cubic_cell_side_angstrom": 11.818, "positions_angstrom": {"K": [[7.83, 3.92, 9.06], [6.31, 9.5, 10.85], [1.56, 11.59, 1.82], [10.08, 0.22, 11.49], [2.2, 7.27, 3.46]], "O": [[3.89, 3.37, 7.41], [0.42, 1.25, 4.66], [6.51, 6.64, 11.31], [4.07, 8.07, 6.75], [7.07, 8.81, 7.75], [6.24, 1.83, 8.88], [9.57, 8.91, 7.82], [3.7, 4.21, 9.9], [0.51, 1.78, 7.32], [10.43, 6.13, 1.42], [2.21, 11.31, 8.95], [8.35, 6.74, 8.51], [8.64, 5.25, 11.58], [1.57, 3.91, 11.48], [11.76, 6.64, 8.24], [3.46, 9.28, 4.57], [3.82, 3.52, 4.92], [8.44, 7.63, 6.09], [10.76, 10.87, 2.13], [4.0, 4.3, 0.69], [11.08, 7.26, 5.76], [6.18, 4.35, 4.81], [1.15, 11.28, 6.47], [7.89, 6.75, 1.62], [4.47, 0.96, 7.26], [9.95, 0.33, 5.39], [3.56, 10.46, 6.85], [0.14, 4.86, 6.18], [2.86, 6.23, 11.29], [4.6, 11.77, 9.49], [7.62, 2.46, 4.1], [10.6, 3.62, 7.93], [9.42, 5.25, 6.05], [8.04, 2.25, 11.11], [2.95, 6.86, 8.86], [2.71, 1.52, 5.75], [9.35, 6.66, 3.8], [6.78, 0.08, 11.76], [11.17, 10.51, 8.95], [7.69, 3.2, 6.52], [5.65, 2.03, 5.52], [1.84, 6.76, 6.42], [5.63, 9.76, 5.78], [8.8, 10.12, 9.92], [5.73, 2.33, 0.4], [9.82, 9.73, 4.21], [10.38, 2.94, 5.34], [8.06, 10.52, 6.0], [1.5, 3.84, 8.49], [0.44, 1.58, 0.61], [11.72, 2.43, 9.97], [10.83, 3.77, 0.24], [10.5, 8.31, 10.02], [4.33, 5.65, 3.62], [2.89, 1.8, 9.39], [11.05, 5.88, 10.64], [0.08, 8.77, 3.12], [9.92, 1.68, 3.15], [6.36, 11.29, 7.9], [1.15, 7.7, 10.36], [3.51, 8.6, 10.64], [7.72, 1.66, 1.66], [5.12, 3.36, 2.8], [8.05, 11.7, 3.64], [2.88, 0.1, 11.32], [6.64, 4.7, 1.14], [9.64, 8.62, 2.02], [1.75, 8.96, 7.78]], "P": [[7.11, 1.5, 0.17], [5.48, 0.7, 8.36], [3.11, 0.34, 9.9], [2.69, 7.44, 10.33], [10.02, 9.63, 9.25], [7.35, 5.89, 0.42], [6.86, 2.99, 5.34], [10.67, 9.56, 2.84], [8.37, 7.91, 7.64], [4.77, 4.31, 4.02], [4.13, 9.39, 5.87]], "Si": [[10.27, 5.23, 0.07], [4.09, 2.3, 6.17], [2.99, 4.6, 11.3], [1.21, 1.04, 6.06], [0.28, 2.84, 11.55], [0.16, 2.89, 8.46], [6.8, 10.15, 6.86], [8.33, 1.38, 3.09], [10.51, 4.11, 6.38], [0.28, 6.39, 6.68], [2.67, 7.65, 7.47], [5.37, 3.67, 1.21], [3.02, 3.31, 8.75], [2.06, 10.52, 7.55], [10.65, 1.55, 4.59], [8.99, 11.0, 4.78], [9.38, 7.05, 2.24], [9.59, 6.71, 5.38], [11.55, 7.13, 9.77]]}}, "density": {"method": "The volume that VASP's r²SCAN+rVV10 gave after the learned potential's quench.", "known_error": "It was 4% from the measured density (root mean square) in 45 oxide glasses and dense films.", "g_per_cm3": 2.17}, "thermal_conductivity": {"method": "Calculated by the harmonic theory of Allen and Feldman, in r²SCAN+rVV10 without spin, by our plane-wave PAW DFT code. That relaxed the cell's atoms again at its volume, to 0.003 eV/Å, and found its force constants by perturbation theory, at 500 eV and Γ. They were interpolated to 4×4×4 wavevectors, with the long-ranged forces of the Born charges. A mode's diffusivity sums its couplings to the others by the heat flux, and we gave that sum's delta function a Gaussian's standard deviation of 1.4 meV, which is four spacings of the lower half of the modes. The modes have Bose–Einstein statistics, and the structure is frozen at every temperature. Anharmonicity, the long free paths of sound waves, any electrons' heat and a film's interfaces are left out.", "known_error": "It usually reads low, and it failed its check on films. For about 55 bulk oxide glasses at room temperature, it gave a median 0.8 of the measured value, and 0.65 to 1.1 for eight in ten. About a quarter of those were measured as diffusivities, which we multiplied by our own heat capacities. For 19 oxide and nitride films the median was 0.8 too, but that range was 0.5 to 1.6, and it predicted the changes between one laboratory's films no better than assuming none. In–Zn and In–Ga–Zn oxides read 0.45 to 0.75, and no oxide of Hf or Zr could be checked. Other temperatures are nearly unchecked, and the cold values can be much lower still, as Si₃N₄'s was at 100 K.", "at_300_k_w_per_m_k": 0.541, "along_x_y_and_z_at_300_k_w_per_m_k": [0.567, 0.559, 0.496], "by_temperature_w_per_m_k": {"100 K": 0.298, "150 K": 0.389, "200 K": 0.454, "250 K": 0.503, "300 K": 0.541, "400 K": 0.596, "500 K": 0.632, "600 K": 0.656}}, "dielectric_response": {"method": "Perturbation theory in r²SCAN+rVV10 by our DFT code, on a shifted 2×2×2 mesh, with the ions' part from the harmonic modes at Γ. One soft mode can dominate that part in a cell.", "known_error": "These weren't themselves checked against measurements. In 356 oxide cells both constants were a median 2% above those of a method in VASP, whose static constant erred by about 25% against measured oxides. That one was 1.6 to 1.8 times too high for five of nine films with much La or Zr, and only 0.4 to 0.6 of the four highest measured constants, those of Nb₂O₅, SrTa₂O₆, LaLuO₃ and a bismuth borate.", "electronic_dielectric_constant": 2.09, "static_dielectric_constant": 4.56, "mean_born_charges_e": {"K": 1.22, "O": -1.51, "P": 3.25, "Si": 3.21}}, "run_times": ["r²SCAN+rVV10 relaxation, perturbation theory with a field and Allen–Feldman sums in our DFT code (103 atoms): 572 s on 16 vCPUs (AMD EPYC)."]}